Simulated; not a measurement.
{"title": "FNO breaking the last Si–O back bond of (*O)SiF₃, on amorphous SiO₂ with 4.1 F per nm² (after 1 HF), at site 2", "sort": "cleavage of the last back bond", "process": "chemical etching, by neutral molecules or atoms in a vacuum, with no ions, light or solvent", "equation": "(*O)SiF₃ + FNO(g) → *ONO + SiF₄(g)", "notation": "A star marks an atom that is bound to the rest of the solid, a dot a dangling bond, and (g) one molecule or atom in the gas.", "surface": "amorphous SiO₂ with 4.1 F per nm². The surface had already been through (*O)₂SiF₂ + HF(g) → (*O)SiF₃ + *OH. Each earlier step gave the lowest such product that a search found, whatever its barrier. The values are those of this slab's site 2 alone, and a glass's other sites can differ widely, even with the same formula.", "molecules": ["FNO, nitrosyl fluoride"], "series": [{"series": "A molecule breaks one of a surface atom's bonds (the proton's relay: none; the surface: amorphous SiO₂ with 4.1 F per nm²; the site: 2; the bond: to *O (a back bond); the atom's end groups: F₃; the atom's bonds to the solid: 1; the earlier steps: 1 × HF)", "what_changes": "the etchant", "here": "FNO"}, {"series": "A molecule breaks one of a surface atom's bonds (the etchant: FNO; the proton's relay: none; the atom's end groups: F₃; the atom's bonds to the solid: 1; the earlier steps: 1 × HF; the kind of bond: one to the solid)", "what_changes": "the surface and its site", "here": "amorphous SiO₂ with 4.1 F per nm²; site 2; (*O)SiF₃; bond to *O (a back bond)"}, {"series": "A molecule breaks one of a surface atom's bonds (the etchant: FNO; the proton's relay: none; the surface: amorphous SiO₂ with 4.1 F per nm²; the site: 2; the atom's end groups at first: F₂; the kind of bond: one to the solid; the earlier steps' gas: HF)", "what_changes": "the number of earlier steps on that atom", "here": "1, (*O)SiF₃, bond to *O (a back bond)"}], "method": {"slab": "The slab was cut from a glass that the learned potential PET-MAD-S 1.6 quenched from the melt, and that r²SCAN+rVV10 relaxed to zero stress. Its lower part is held, and the cut bonds there are capped with H or OH. That potential chose which silanols to condense, and annealed the top, and r²SCAN+rVV10 then chose among several forms. F took the place of every silanol's OH, and one Si bears two. For this record DFT relaxed all but the 34 held atoms of the slab's 97 (Si₂₉H₇O₅₄F₇), in a periodic cell of 12.05 by 12.04 Å at 91° (1.45 nm²) that is 25 Å high. The cell's sides and the held atoms' places were set beforehand, with our DFT code, another plane-wave PAW code.", "dft": "Plane-wave PAW DFT in VASP 6.6.1, with a cutoff of 500 eV, the Γ point alone, Gaussian smearing of 0.01 eV and a dipole correction. Each gas is one molecule in a box, at the same cutoff. The PAW datasets are VASP's F_GW_new, H_GW, N_GW_new, O_GW_new and Si, whose projectors are applied in real space on slabs. Structures were converged on r²SCAN+rVV10's own forces, to 0.03 eV/Å unless a doubt says otherwise, by our optimiser, in which a learned potential only chooses the next point. Each energy is then a single point from a fresh start, with its total moment held at a whole number. Where a closed shell on a slab had orbitals that polarise easily, or a narrow gap, a start with opposed moments was tried too, and a triplet if that won, if the gap was narrow or, in r²SCAN+rVV10, if one atom had filled and empty levels close together. A molecule with a small gap was tried at other total moments. Other methods began from r²SCAN+rVV10's moments, and on a slab kept an open shell's total. The lowest state is given, and that search can miss a lower one. The values in HSE06-D3(BJ), rev-vdW-DF2 and RPBE are such single points on r²SCAN+rVV10's structures, and not those methods' own minima or saddles. RPBE has no dispersion term, so can put a state that dispersion binds, as it does a large adsorbed molecule, far too high. Short launches in RPBE start each run, seed its spins, and print the charges of r²SCAN+rVV10's orbitals, which they then hold still. Their energies and forces, of which VASP can warn, aren't used. HSE06's exact exchange is on VASP's coarser grid (PRECFOCK = Fast), which by an estimate puts about 1% of such cases off by 0.02 to 0.05 eV, or over 10% of a small value.", "search": "Paths were searched with the potential PET-MAD (PET-MAD-S 1.6, learned from r²SCAN without spin), with D3(BJ) added. From 1 choice of reacting atoms it relaxed 112 poses with the bonds half made, tried to climb from 20 of them to saddles, and drove the bonds from 10 other starts, and found 9 paths, repeats included. 3 of the lowest paths were then tried in DFT. The record gives one that runs downhill from the gas if there is one, and otherwise the lowest, preferring those without side reactions. Each saddle has a negative curvature in DFT, and was followed down on both sides. A lower path, or another reaction altogether, may exist. Any barrier between the gas and the path's start wasn't searched for in DFT. Beside those counts, a second search from 40 new starts, with another learned potential, offered DFT two further paths. The path that is given came from it. Paths that begin after some other reaction were refused. That was so for 2 of the first search's tries, so another reaction may come first. The lowest product was also sought by a second search, from new starts.", "clusters": "A value “on a cluster” is the slab's in HSE06-D3(BJ), plus the named method's less HSE06-D3(BJ)'s on H3F4NO2Si2, which is cut from each structure around the reacting atoms, with H on its 3 cut bonds. A gas is its own cluster. Those runs are PySCF's, all-electron and scalar-relativistic (X2C), with density fitting and no counterpoise correction. The functionals are in x2c-TZVPPall with added diffuse functions, and the VV10 and rVV10 terms are evaluated on densities that were converged without them. CCSD(T) is on restricted Hartree–Fock orbitals in x2c-TZVPPall, with a frozen core, and without the empty natural orbitals that MP2 and HSE06 hardly fill. MP2 adds those orbitals and the step to x2c-QZVPPall with diffuse functions, without extrapolating. Whatever the cluster leaves out, such as most of a molecule's binding by dispersion, stays the hybrid's. As a test of the cut, the change from r²SCAN+rVV10 to HSE06-D3(BJ) in the barrier differs by 0.07 eV between cluster and slab, or 21% of that value. In six steps of deposition, ωB97M-V's values on a cluster lay a mean 0.07 eV (6%) from its values on the whole slab in our DFT code, mostly binding more, and 0.19 eV (25%) for one adsorption.", "zero_point_terms": "They are harmonic, from the vibrations of 9 atoms at and around the reacting bonds, with all the others held. DFT's are from central differences of 0.03 Å, which soften the turning of an X–H, so that a free H₂'s or HF's reads up to about 200i cm⁻¹. "}, "known_errors": ["Where 17 saddles from the same search were set against experiments, mostly for small molecules on silicon and metals, r²SCAN+rVV10's energy from the gas was off by 0.38 eV on average (70% of their mean size), and too low in 16. Against seven measured activation energies of eliminations from silanes, halodisilanes and germanes in the gas, r²SCAN+rVV10 with zero-point terms was off by 0.18 eV on average (8%), and missed our mark on the changes between like reactions (0.28 eV off, or about 100% of their mean size). On those molecules ωB97M-V (7%) and CCSD(T) (5%) met our marks. The highest step of one atom's removal didn't predict the measured activation energies of eight whole etches of Si and SiO₂, and missed our mark. Three of those, all by halogens or their atoms, had a stage for which no path to a stable product was found, and the other five were off by 0.8 eV on average (about 80%). These checks, and any counts of repeated searches, are from calculations in our DFT code, another code. The quickest 26 of 28 steps that were searched afresh in both codes had the same sort of outcome, though in one a search found only a part of the path. Their r²SCAN+rVV10 barriers and other energies differed by a mean 0.018 eV (under 2%), and by at most 0.05 eV but for two reaction energies (0.13 and 0.28 eV), whose searches probably found different products. The other 2 weren't compared.", "In a random 44 steps with a whole barrier, a harder search from another seed moved that by a mean 0.04 eV (3%), and lowered no highest saddle by over 0.05 eV, but in two it found only a barrier 0.3 or 0.5 eV (5 or 48%) higher. Of eight with a partial or stray path, it lowered one by 1.05 eV (75% of those barriers' mean). Of 11 with no barrier, it gave a saddle in one. ", "Energies are electronic ones, extrapolated to no smearing, with no zero-point, thermal or entropy terms and no spin–orbit coupling. They hold for this slab and coverage, and the slab's size wasn't varied for this case.", "A surface that earlier steps prepared may not be in its lowest form. "], "doubts": ["In this step both of the molecule's halves form new bonds. A step in which one atom is taken and the rest escapes as a radical wasn't searched, and may be easier."], "reacting_bonds": {"mechanism_searched": "The reacting Si atom gains F, and the O atom from which it parts gains NO.", "site_and_mechanism": "directly", "bonds_to_form": ["Si72–F98", "O70–N99"], "bonds_to_break": ["F98–N99", "Si72–O70"]}, "outcome": "Two saddles were found on the path.", "values": [{"quantity": "barrier", "definition": "The energy of saddle 2 less that of the path's start. It's the path's largest rise from a minimum to a later saddle.", "eV": {"r²SCAN+rVV10": 0.31, "CCSD(T) on a cluster": 0.48, "HSE06-D3(BJ)": 0.53, "rev-vdW-DF2": 0.44, "RPBE": 1.19, "ωB97M-V on a cluster": 0.49}, "agreement": "The slab's 3 methods with dispersion span 0.22 eV, or 71% of r²SCAN+rVV10's value.", "zero_point_term_to_add_eV": {"r²SCAN+rVV10": 0.03}}, {"quantity": "saddle's energy from the gas", "definition": "The energy of saddle 2 less that of the reactants apart. It's negative where the saddle lies below the gas's level.", "eV": {"r²SCAN+rVV10": 0.07, "CCSD(T) on a cluster": 0.31, "HSE06-D3(BJ)": 0.39, "rev-vdW-DF2": 0.28, "RPBE": 1.21, "ωB97M-V on a cluster": 0.32}, "agreement": "The slab's 3 methods with dispersion agree on the sign, and span 0.32 eV. RPBE, without dispersion, has the same sign as r²SCAN+rVV10.", "zero_point_term_to_add_eV": {"r²SCAN+rVV10": 0.05}}, {"quantity": "reverse barrier", "definition": "The energy of saddle 2 less that of the path's end. It's the largest such rise on the way back from the path's end.", "eV": {"r²SCAN+rVV10": 0.45, "CCSD(T) on a cluster": 0.63, "HSE06-D3(BJ)": 0.64, "rev-vdW-DF2": 0.57, "RPBE": 1.19, "ωB97M-V on a cluster": 0.56}, "agreement": "The slab's 3 methods with dispersion span 0.19 eV, or 42% of r²SCAN+rVV10's value.", "zero_point_term_to_add_eV": {"r²SCAN+rVV10": 0.02}}, {"quantity": "adsorption energy", "definition": "The energy of the path's start less that of the reactants apart. It's negative where the gas binds, before it reacts. Only places near the reacting sites were searched.", "eV": {"r²SCAN+rVV10": -0.23, "CCSD(T) on a cluster": -0.17, "HSE06-D3(BJ)": -0.14, "rev-vdW-DF2": -0.16, "RPBE": 0.02, "ωB97M-V on a cluster": -0.18}, "agreement": "The slab's 3 methods with dispersion agree on the sign, and span 0.09 eV, or 39% of r²SCAN+rVV10's value.", "zero_point_term_to_add_eV": {"r²SCAN+rVV10": 0.02}}, {"quantity": "reaction energy", "definition": "The energy of the products apart less that of the reactants apart. It's negative where the step releases energy. The surface after was relaxed from this path's end, and may not be in its lowest form.", "eV": {"r²SCAN+rVV10": -0.08, "CCSD(T) on a cluster": -0.09, "HSE06-D3(BJ)": -0.04, "rev-vdW-DF2": -0.12, "RPBE": -0.27, "ωB97M-V on a cluster": -0.01}, "agreement": "The slab's 3 methods with dispersion agree on the sign, and span 0.08 eV. RPBE, without dispersion, has the same sign as r²SCAN+rVV10.", "zero_point_term_to_add_eV": {"r²SCAN+rVV10": 0.0}}, {"quantity": "reaction energy to the lowest product found", "definition": "The same equation's energy, to the lowest product of a separate search over sites and conformers, which a learned potential proposed and DFT relaxed. No path to that product was calculated. This case's series take this value. Its route or site: directly. In it O70 is bonded to Si79 and N99; N99 is bonded to O100 and O70.", "eV": {"r²SCAN+rVV10": -0.17, "HSE06-D3(BJ)": -0.15, "rev-vdW-DF2": -0.22, "RPBE": -0.42}, "agreement": "The slab's 3 methods with dispersion agree on the sign, and span 0.07 eV, or 41% of r²SCAN+rVV10's value. RPBE, without dispersion, has the same sign as r²SCAN+rVV10."}, {"quantity": "reaction energy before anything leaves", "definition": "The energy of the path's end less that of the reactants apart.", "eV": {"r²SCAN+rVV10": -0.38, "CCSD(T) on a cluster": -0.32, "HSE06-D3(BJ)": -0.24, "rev-vdW-DF2": -0.29, "RPBE": 0.02, "ωB97M-V on a cluster": -0.24}, "agreement": "The slab's 3 methods with dispersion agree on the sign, and span 0.14 eV, or 37% of r²SCAN+rVV10's value.", "zero_point_term_to_add_eV": {"r²SCAN+rVV10": 0.03}}, {"quantity": "desorption energy of what leaves", "definition": "The energy of the products apart less that of the path's end. It includes the surface's relaxation afterwards, and no barrier to it was searched for.", "eV": {"r²SCAN+rVV10": 0.29, "CCSD(T) on a cluster": 0.23, "HSE06-D3(BJ)": 0.2, "rev-vdW-DF2": 0.17, "RPBE": -0.29, "ωB97M-V on a cluster": 0.23}, "agreement": "The slab's 3 methods with dispersion agree on the sign, and span 0.12 eV, or 41% of r²SCAN+rVV10's value. RPBE, without dispersion, has the opposite sign to r²SCAN+rVV10.", "zero_point_term_to_add_eV": {"r²SCAN+rVV10": -0.02}}], "rate_constants": {"about": "log₁₀ of rates in s⁻¹ over one saddle at one site, by harmonic transition-state theory. Each takes its method's energies, and r²SCAN+rVV10's quantum vibrations of the atoms that the zero-point terms cover, with those under 50 cm⁻¹ raised to that. The spread is that of the methods with dispersion. It isn't the whole error, since tunnelling, other paths, anharmonic motion and the other atoms' entropy are left out. None is given where a barrier is too low for the theory, or from a molecule that the method binds by under 3kT. They haven't been checked against measurements, and aren't rates of growth or etching.", "tables": [{"of": "From the gas over saddle 2. It's for a free site and an ideal gas at 1 Torr, and holds while adsorbed molecules mostly desorb again. None is given where they would mostly fill the site.", "rates": [{"celsius": 25, "log10_per_second": {"r²SCAN+rVV10": -1.9, "CCSD(T) on a cluster": -5.9, "HSE06-D3(BJ)": -7.3, "rev-vdW-DF2": -5.4, "RPBE": -21.0, "ωB97M-V on a cluster": -6.0}, "spread_in_decades": 5.4}, {"celsius": 250, "log10_per_second": {"r²SCAN+rVV10": -0.9, "CCSD(T) on a cluster": -3.1, "HSE06-D3(BJ)": -4.0, "rev-vdW-DF2": -2.9, "RPBE": -11.8, "ωB97M-V on a cluster": -3.2}, "spread_in_decades": 3.1}, {"celsius": 600, "log10_per_second": {"r²SCAN+rVV10": -0.1, "CCSD(T) on a cluster": -1.5, "HSE06-D3(BJ)": -2.0, "rev-vdW-DF2": -1.3, "RPBE": -6.7, "ωB97M-V on a cluster": -1.5}, "spread_in_decades": 1.9}]}, {"of": "From the path's start over saddle 2. The molecule can desorb instead, so this doesn't rank gases by how readily they react.", "rates": [{"celsius": 25, "log10_per_second": {"r²SCAN+rVV10": 5.0, "CCSD(T) on a cluster": 2.0, "HSE06-D3(BJ)": 1.2, "rev-vdW-DF2": 2.7, "RPBE": null, "ωB97M-V on a cluster": 1.9}, "spread_in_decades": 3.8}, {"celsius": 250, "log10_per_second": {"r²SCAN+rVV10": 7.2, "CCSD(T) on a cluster": 5.5, "HSE06-D3(BJ)": null, "rev-vdW-DF2": 5.9, "RPBE": null, "ωB97M-V on a cluster": 5.4}}]}, {"of": "Backwards from the path's end over saddle 2. The molecule can desorb instead, so this doesn't rank gases by how readily they react.", "rates": [{"celsius": 25, "log10_per_second": {"r²SCAN+rVV10": 3.4, "CCSD(T) on a cluster": 0.4, "HSE06-D3(BJ)": 0.3, "rev-vdW-DF2": 1.4, "RPBE": null, "ωB97M-V on a cluster": 1.6}, "spread_in_decades": 3.1}, {"celsius": 250, "log10_per_second": {"r²SCAN+rVV10": 6.7, "CCSD(T) on a cluster": 4.9, "HSE06-D3(BJ)": 4.9, "rev-vdW-DF2": 5.5, "RPBE": null, "ωB97M-V on a cluster": 5.7}, "spread_in_decades": 1.8}, {"celsius": 600, "log10_per_second": {"r²SCAN+rVV10": 8.4, "CCSD(T) on a cluster": null, "HSE06-D3(BJ)": null, "rev-vdW-DF2": null, "RPBE": null, "ωB97M-V on a cluster": null}}]}]}, "notes": ["Where two minima follow each other on the path, the saddle between them wasn't located. They can differ in conformation or in bonding."], "states": {"about": "All of these are r²SCAN+rVV10's, unless a key names another method. An atom's number is its place in the cell, and a bonded neighbour is any atom within about 1.3 times the sum of the covalent radii, which at a saddle can be a mere contact. Energies count from the surface before the step, with any arriving gas far away. An imaginary wavenumber is from DFT's curvature along a direction that the optimiser's model gave, so its size is roughly a lower limit. Stiff vibrations are the harmonic ones above 1300 cm⁻¹, of the atoms around the reacting bonds alone. A slab's gap and edges are those of the whole thin slab at its k-points, surface states and underside included, so they aren't the material's own. Where a molecule has no bound empty level, its LUMO is a state of its box. The dipole is the whole cell's, and is positive where its positive end is on top. Bader's charges are from VASP's smooth valence density, in basins that critic2 found, and in tests lay up to 0.23 e from those of our DFT code (about 6% of Si's, and 10% of H's). ", "in_order": [{"state": "the surface before the step", "is": "a minimum", "lengths_Å": {"Si72–O70": 1.61}, "bonded_neighbours_Å": {"O70": "Si79 1.60, Si72 1.61", "Si72": "F96 1.56, F93 1.57, F92 1.57, O70 1.61"}, "bader_charges_e": {"O70": -1.61, "Si72": 3.29}, "gap_eV": {"r²SCAN+rVV10": 6.46, "HSE06-D3(BJ)": 7.62}, "band_edges_from_the_vacuum_eV": {"r²SCAN+rVV10": {"highest_filled": -8.87, "lowest_empty": -2.41}, "HSE06-D3(BJ)": {"highest_filled": -9.85, "lowest_empty": -2.23}}, "dipole_e_Å": -0.9, "angles_deg": {"Si72–O70–Si79": 138}}, {"state": "the arriving gas", "is": "a molecule of NOF", "lengths_Å": {"F98–N99": 1.54}, "stiff_vibrations_per_cm": [1976], "bonded_neighbours_Å": {"F98": "N99 1.54", "N99": "O100 1.13, F98 1.54"}, "bader_charges_e": {"F98": -0.39, "N99": 0.9}, "homo_lumo_gap_eV": {"r²SCAN+rVV10": 4.02, "HSE06-D3(BJ)": 5.59}}, {"state": "the path's start", "is": "a minimum", "energy_eV": -0.23, "lengths_Å": {"Si72–F98": 2.88, "O70–N99": 4.1, "F98–N99": 1.58, "Si72–O70": 1.61}, "stiff_vibrations_per_cm": [2021], "bonded_neighbours_Å": {"O70": "Si79 1.60, Si72 1.61", "Si72": "F96 1.56, F93 1.57, F92 1.58, O70 1.61", "F98": "N99 1.58", "N99": "O100 1.12, F98 1.58"}, "bader_charges_e": {"O70": -1.61, "Si72": 3.29, "F98": -0.42, "N99": 0.94, "sum over the atoms from the gas": 0.01}, "gap_eV": {"r²SCAN+rVV10": 3.88, "HSE06-D3(BJ)": 5.54}, "dipole_e_Å": -0.66}, {"state": "saddle 1", "is": "a saddle", "energy_eV": -0.09, "lengths_Å": {"Si72–F98": 2.02, "O70–N99": 2.57, "F98–N99": 1.76, "Si72–O70": 1.65}, "angles_deg": {"N99–F98–Si72": 107, "O70–Si72–F98": 82, "F98–N99–O70": 65, "Si72–O70–N99": 89}, "stiff_vibrations_per_cm": [2165], "bonded_neighbours_Å": {"O70": "Si79 1.60, Si72 1.65", "Si72": "F96 1.57, F93 1.58, F92 1.61, F98 2.02, O70 1.65", "F98": "Si72 2.02", "N99": "O100 1.10"}, "bader_charges_e": {"O70": -1.59, "Si72": 3.29, "F98": -0.56, "N99": 1.07}, "gap_eV": {"r²SCAN+rVV10": 2.43, "HSE06-D3(BJ)": 3.98}, "dipole_e_Å": -0.45}, {"state": "intermediate 1", "is": "a minimum", "energy_eV": -0.11, "lengths_Å": {"Si72–F98": 1.83, "O70–N99": 2.27, "F98–N99": 1.9, "Si72–O70": 1.69}}, {"state": "intermediate 2", "is": "a minimum", "energy_eV": 0.05, "lengths_Å": {"Si72–F98": 1.65, "O70–N99": 2.1, "F98–N99": 2.91, "Si72–O70": 1.75}}, {"state": "saddle 2", "is": "a saddle", "energy_eV": 0.07, "lengths_Å": {"Si72–F98": 1.63, "O70–N99": 1.94, "F98–N99": 2.99, "Si72–O70": 1.84}, "angles_deg": {"N99–F98–Si72": 79, "O70–Si72–F98": 84, "F98–N99–O70": 51, "Si72–O70–N99": 112}, "stiff_vibrations_per_cm": [2218], "bonded_neighbours_Å": {"O70": "Si79 1.62, Si72 1.84", "Si72": "F96 1.59, F93 1.60, F98 1.63, F92 1.65, O70 1.84", "F98": "Si72 1.63", "N99": "O100 1.10"}, "bader_charges_e": {"O70": -1.38, "Si72": 3.3, "F98": -0.84, "N99": 1.03}, "gap_eV": {"r²SCAN+rVV10": 2.45, "HSE06-D3(BJ)": 3.95}, "dipole_e_Å": -0.93}, {"state": "the path's end", "is": "a minimum", "energy_eV": -0.38, "lengths_Å": {"Si72–F98": 1.56, "O70–N99": 1.64, "F98–N99": 3.49, "Si72–O70": 3.06}, "stiff_vibrations_per_cm": [1998], "bonded_neighbours_Å": {"O70": "Si79 1.62, N99 1.64", "Si72": "F96 1.56, F92 1.56, F98 1.56, F93 1.57", "F98": "Si72 1.56", "N99": "O100 1.13, O70 1.64"}, "bader_charges_e": {"O70": -1.11, "Si72": 3.29, "F98": -0.83, "N99": 0.82}, "gap_eV": {"r²SCAN+rVV10": 3.49, "HSE06-D3(BJ)": 4.99}, "dipole_e_Å": -0.88}, {"state": "the surface after the step", "is": "a minimum", "lengths_Å": {"O70–N99": 1.6}, "stiff_vibrations_per_cm": [1947], "bonded_neighbours_Å": {"O70": "N99 1.60, Si79 1.62", "N99": "O100 1.13, O70 1.60"}, "bader_charges_e": {"O70": -1.08, "N99": 0.83}, "gap_eV": {"r²SCAN+rVV10": 3.57, "HSE06-D3(BJ)": 5.06}, "band_edges_from_the_vacuum_eV": {"r²SCAN+rVV10": {"highest_filled": -8.11, "lowest_empty": -4.55}, "HSE06-D3(BJ)": {"highest_filled": -8.91, "lowest_empty": -3.86}}, "dipole_e_Å": -0.73}, {"state": "the leaving gas", "is": "a molecule of SiF₄", "lengths_Å": {"Si72–F98": 1.56}, "bonded_neighbours_Å": {"Si72": "F98 1.56, F92 1.56, F96 1.56, F93 1.56", "F98": "Si72 1.56"}, "bader_charges_e": {"Si72": 3.3, "F98": -0.82}, "homo_lumo_gap_eV": {"r²SCAN+rVV10": 10.52, "HSE06-D3(BJ)": 11.53}}]}, "structures": {"about": "Positions in Å of the reacting groups and the atoms that hold them, with the vacuum along +z. The minima and saddles are r²SCAN+rVV10's. The slab is periodic in its plane, so two bonded atoms may be printed a cell apart.", "the path's start": "O70 9.90 6.35 15.31; Si72 8.75 7.42 15.66; Si79 11.47 6.33 15.00; F92 8.74 8.48 14.50; F93 9.07 8.19 16.98; F96 7.33 6.78 15.76; F98 8.82 5.38 17.69; N99 7.41 4.94 18.24; O100 7.49 3.93 18.73", "saddle 1": "O70 9.88 6.59 15.41; Si72 8.93 7.92 15.62; Si79 11.43 6.43 15.03; F92 9.35 8.68 14.26; F93 9.36 9.04 16.64; F96 7.39 7.71 15.33; F98 8.47 6.98 17.35; N99 8.31 5.27 16.97; O100 8.77 4.70 17.80", "saddle 2": "O70 9.78 6.73 15.23; Si72 9.04 8.35 15.69; Si79 11.35 6.45 14.93; F92 9.72 8.81 14.26; F93 9.26 9.82 16.29; F96 7.55 8.07 15.20; F98 8.97 7.70 17.18; N99 8.54 5.27 15.48; O100 7.68 5.63 16.05", "the path's end": "O70 9.78 6.68 15.27; Si72 8.34 8.91 16.79; Si79 11.35 6.45 14.97; F92 9.52 9.51 15.97; F93 7.63 10.07 17.56; F96 7.29 8.19 15.89; F98 8.89 7.90 17.85; N99 8.92 5.31 15.52; O100 7.96 5.56 16.05"}, "notes_on_the_results": {"doubts": ["This is one patch of 1.5 nm² of one glass, whose sites differ from each other and from other patches'. It has strained small rings, and hollows about 5 Å deep. Its highest filled level lies at its back."]}, "run_times": ["search for the lowest product with the learned potential PET-MAD and D3(BJ), 2 runs (97 to 100 atoms): 316 to 598 s each on 16 vCPUs (AMD EPYC, Intel Xeon).", "relaxations with the learned potential PET-MAD and D3(BJ) (97 atoms): 411 s on 8 vCPUs (AMD EPYC).", "search for the step's paths with the learned potential PET-MAD and D3(BJ) (100 atoms): 4,451 s on 16 vCPUs (AMD EPYC).", "starts for a second search with the learned potential PET-MAD and D3(BJ) (100 atoms): 508 s on 8 vCPUs (AMD EPYC).", "searches for saddles and their ends with a learned potential, and not DFT (100 atoms): 100 s on one shared H100.", "single points on a second search's paths with the learned potential PET-MAD and D3(BJ) (100 atoms): 160 s on 4 vCPUs (AMD EPYC).", "first guesses at the step's saddles with the learned potential PET-MAD and D3(BJ) (100 atoms): 294 s on 16 vCPUs (Intel Xeon).", "relaxations with a learned potential, and not DFT (95 atoms): 13 s on one shared H100.", "checks of the proposed structures with the learned potential PET-MAD and D3(BJ) (100 atoms): 61 s on 8 vCPUs (AMD EPYC).", "single points of a molecule or a capped cluster in HSE06-D3(BJ), ωB97M-V, r²SCAN+rVV10, in a triple-zeta basis, in PySCF, 8 runs (3 to 12 atoms): 19 to 107 s each on 8 vCPUs (AMD EPYC).", "CCSD(T) of a molecule or a capped cluster in a triple-zeta basis, with MP2 in a quadruple-zeta one, in PySCF, 4 runs (3 to 9 atoms): 12 to 93 s each on 8 vCPUs (AMD EPYC).", "CCSD(T) of a molecule or a capped cluster in a triple-zeta basis, with MP2 in a quadruple-zeta one, in PySCF, 4 runs (12 atoms): 519 to 708 s each on 16 vCPUs (AMD EPYC, Intel Xeon)."]}